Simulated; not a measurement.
{"property": "XPS core-level shifts at a defect", "host": "wurtzite AlN", "formula": "AlN", "space_group": "P6_3mc", "defect": "Si on a site of Al", "symbol": "Si_Al(-1)", "charge": -1, "series": ["Core-level shifts of Si in wurtzite AlN", "Core-level shifts of the host's atoms around a guest on a site of Al in wurtzite AlN"], "method": "Every value is calculated by DFT, and not measured, in the plane-wave PAW program VASP 6.6.1. The cell has 160 sites, on a lattice from r²SCAN in our DFT code, with one mean-value k-point, a cutoff of 410 eV and the PAW files Al_GW, N and Si_GW. The start is the lowest state of this charge in an earlier search of many sites, shapes and spins, in r²SCAN and HSE06. Its relaxation is in the meta-GGA r²SCAN, as a closed shell. That state's bonds, charges and core levels are used to choose at most three atoms, within 5.5 Å of the defect. On that structure, r²SCAN, the screened hybrid HSE06 and the GGA PBEsol give each one's binding energy as the difference of two total energies (ΔSCF), without and with a whole core hole. Its electron leaves the cell, the valence electrons relax, and the atoms and the other core electrons are held. The hole has no spin, and there is no spin–orbit coupling. Such an energy holds a constant of the PAW file, so only its shift is given, from a reference in the same supercell. Our own code aligns each cell with the perfect one by its far atoms' core levels, and takes out the potential of a charged defect's images, as Kumagai and Oba's point charges (Phys. Rev. B 89, 195205) in the crystal's calculated static permittivity. Bader charges are from critic2, with the smooth valence density summed in the whole density's basins, so they can differ from all-electron ones. The warm-ups start from neutral atoms' density, which in a charged cell draws a harmless warning from VASP's mixer (BRMIX).", "definitions": "A positive shift is to a higher binding energy. It's that between two peaks of one sample, with one Fermi level, in the limit of few defects. A defect that moves the Fermi level also moves all the peaks together, which isn't counted. A charged defect's own potential is counted, with no screening by free carriers or by a nearby defect of the other sign. The initial-state part is from the Kohn–Sham core level in the ground state, and the screening part is the rest, which is negative where the electrons screen the hole better than at the reference. The final state is the one that an SCF with a closed shell reached, and there are no satellites, widths or intensities. Few atoms lie beside a dilute defect, so a shift doesn't show that its peak could be seen. A small v is a vacancy.", "lab_check": "This method missed its lab check, whose mark was a mean miss of 25%. On 36 shifts of a host's atom with one or two known bonds changed, r²SCAN's mean miss was 0.63 eV, or 56% of the measured shifts' mean size (59% in HSE06 and 52% in PBEsol). Of the 34 that were measured at 0.3 eV or more, it gave 33 the right sign and 1 almost no shift, but it gave the smaller shift of Si–H in silicon the wrong sign. All are lines of O, C, Si, Ge or As, so no metal's line was checked, and none was measured at a lone defect in a bulk crystal. They are of the same bond at a surface, at an interface or in a film, where its strain, screening and charge differ. Our shift was too large in 13 of the 14 where our defect was charged (mostly O–H), and too small in 15 of the 22 where it was neutral. On 6 shifts between two forms of a guest, mostly in heavily doped or implanted samples, r²SCAN's mean miss was 2.55 eV (89%), with every sign right. Most of that miss is from two shifts in SiO₂ between forms of opposite charge, which it made about 2.5 times too large.", "known_error": "In our tests in r²SCAN, a cell about twice as large moved 35 shifts at 16 charged defects by a mean 0.02 eV (1.5% of their mean size) and at most 0.08, and 12 shifts at 6 neutral ones by a mean 0.04 eV (6%) and at most 0.15, at a deep defect in silicon. A cutoff of 600 eV with harder PAW files for the light elements moved 20 shifts by a mean 0.01 eV (0.7%). Like atoms' core levels in the perfect cells differ by up to 0.04 eV, and mostly by under 0.01, so a shift of under 0.1 eV means little. Searching 61 defects again, with three times the random moves, found a lower state at 7 of their 183 stable charges (4%).", "notes": ["In our tests on a few gas molecules, the frozen core of this PAW file for Si made Si 2p shifts about 10% larger than all-electron ΔSCF's in PySCF with bonds to F or Cl, and about 20% with bonds to O.", "In our tests on a few gas molecules, the frozen core of this PAW file for Al put two Al 2p shifts a mean 0.15 eV (12%) off all-electron ΔSCF's in PySCF."], "lines": [{"line": "Si 2p", "atom": "Si1", "which": "the defect's own Si", "neighbours_in_r²SCAN": "3 N at 1.80 to 1.82 Å and 2 Al at 2.45 Å", "Bader_charge_in_r²SCAN_e": 1.6, "against": "the line of Si_Al(+1) in the same crystal", "shift_eV": {"r²SCAN": -2.75, "HSE06": -2.69, "PBEsol": -2.56}, "agreement_between_methods": "The three methods agree on the sign. They span 0.19 eV, or 7% of their mean size.", "parts_in_r²SCAN_eV": {"initial_state": -2.31, "screening": -0.44}, "alignment_and_images_included_in_r²SCAN_eV": -0.82, "reference_sites_in_r²SCAN": [{"neighbours": "4 N at 1.78 Å", "Bader_charge_e": 3.02}]}, {"line": "N 1s", "atom": "N3", "which": "the N whose bonds the defect changes most, or one of several such, which is on or near a site of its own, 1.8 Å from the nearest part of the defect", "neighbours_in_r²SCAN": "1 Si at 1.80 Å and 3 Al at 1.86 to 1.98 Å", "Bader_charge_in_r²SCAN_e": -2.38, "against": "the line of N in the perfect crystal", "shift_eV": {"r²SCAN": -0.61, "HSE06": -0.61, "PBEsol": -0.57}, "agreement_between_methods": "The three methods agree on the sign. They span 0.04 eV, or 7% of their mean size.", "parts_in_r²SCAN_eV": {"initial_state": -0.35, "screening": -0.26}, "alignment_and_images_included_in_r²SCAN_eV": -0.39, "reference_sites_in_r²SCAN": [{"neighbours": "4 Al at 1.89 to 1.90 Å", "Bader_charge_e": -2.4}]}, {"line": "Al 2p", "atom": "Al5", "which": "the Al whose bonds the defect changes most, or one of several such, which is on or near a site of its own, 2.5 Å from the nearest part of the defect", "neighbours_in_r²SCAN": "4 N at 1.90 to 2.00 Å and 1 Si at 2.45 Å", "Bader_charge_in_r²SCAN_e": 2.38, "against": "the line of Al in the perfect crystal", "shift_eV": {"r²SCAN": -0.89, "HSE06": -0.86, "PBEsol": -0.84}, "agreement_between_methods": "The three methods agree on the sign. They span 0.05 eV, or 6% of their mean size.", "parts_in_r²SCAN_eV": {"initial_state": -0.64, "screening": -0.25}, "alignment_and_images_included_in_r²SCAN_eV": -0.38, "reference_sites_in_r²SCAN": [{"neighbours": "4 N at 1.89 to 1.90 Å", "Bader_charge_e": 2.4}]}], "structure_in_r²SCAN": {"shape": "One Si lies 0.63 Å from a 4-fold site of Al, with 3 N at 1.80 to 1.82 Å and 2 Al at 2.45 Å.", "largest_force_eV_per_Å": 0.02, "triplet_above_the_closed_shell_at_this_structure_and_k_point_eV": 2.43, "nearest_and_most_shifted_atoms": {"columns": "atom, x, y and z (Å from the defect's middle), Bader charge (e), and initial-state shift (eV; Al 2p, N 1s and Si 2p) from its own site in the perfect crystal, or for one of the defect's own atoms from its reference", "rows": ["Si1 0.000 0.000 0.000 +1.60 -2.31", "N2 -0.624 1.470 -0.836 -2.38 -0.35", "N3 0.959 -1.279 -0.838 -2.38 -0.35", "N4 -0.526 -0.301 1.713 -2.39 +0.01", "Al5 2.442 -0.179 -0.120 +2.38 -0.64", "Al6 1.065 2.207 -0.117 +2.38 -0.64", "N7 -2.084 -1.197 -0.747 -2.30 -1.14", "Al8 1.055 -1.194 2.333 +2.40 -0.25", "Al9 -0.507 1.515 2.339 +2.40 -0.24", "Al10 -0.550 1.474 -2.707 +2.40 -0.46", "Al11 1.000 -1.214 -2.709 +2.40 -0.45", "Al12 -2.111 2.371 -0.184 +2.40 -0.45", "Al13 0.996 -3.019 -0.187 +2.40 -0.44", "N14 2.620 -0.308 1.796 -2.40 -0.58", "N15 1.041 2.429 1.799 -2.40 -0.57", "N16 2.692 1.559 -0.849 -2.41 -0.94", "Al17 -2.066 -1.187 -2.604 +2.39 -0.65", "Al18 -2.072 -2.956 -0.190 +2.39 -0.66", "Al19 -3.607 -0.312 -0.189 +2.40 -0.67", "Al20 4.169 2.412 -0.185 +2.40 -0.62"]}, "references": {"Si_Al(+1)": "One Si lies on a 4-fold site of Al, with 4 N at 1.78 Å."}, "primitive_cell_Å": ["3.1071 0.0000 0.0000", "-1.5536 2.6908 0.0000", "0.0000 0.0000 4.9789"], "supercell_matrix": [[-4, 0, 0], [1, -2, 2], [2, 5, 0]], "nearest_image_Å": 12.4}, "run_times": ["r²SCAN relaxation in VASP, with core levels and a triplet's single point, 2 runs (160 atoms): 323 to 580 s each on 16 vCPUs (AMD EPYC).", "r²SCAN relaxation of the perfect cell in VASP, with core levels (160 atoms): 205 s on 16 vCPUs (AMD EPYC).", "r²SCAN single point in VASP, and its Bader charges in critic2, 3 runs (160 atoms): 228 to 293 s each on 16 vCPUs (AMD EPYC, Intel Xeon).", "r²SCAN single points without a core hole and with each, in VASP, from a semilocal warm-up, 4 runs (160 atoms): 252 to 708 s each on 16 vCPUs (AMD EPYC, Intel Xeon).", "HSE06 single point without a core hole, in VASP, from a semilocal warm-up, 3 runs (160 atoms): 424 to 627 s each on 16 vCPUs (AMD EPYC, Intel Xeon).", "HSE06 single point with a core hole, in VASP, from a semilocal warm-up, 6 runs (160 atoms): 362 to 685 s each on 16 vCPUs (AMD EPYC, Intel Xeon).", "PBEsol single points without a core hole and with each, in VASP, from a semilocal warm-up, 4 runs (160 atoms): 89 to 411 s each on 16 vCPUs (AMD EPYC, Intel Xeon).", "PBEsol single point without a core hole, in VASP, from a semilocal warm-up (160 atoms): 59 s on 16 vCPUs (Intel Xeon)."]}